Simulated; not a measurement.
{"formula": "Ni5Pt6Zn", "space_group": "Immm", "property": "orbital make-up of the electronic states", "method": {"name": "r²SCAN, with Löwdin's projections of the states", "program": "our DFT code", "known_error": "In our tests on 61 crystals, our DFT code and VASP agreed within 0.05 eV on a centre and 1 point on a share nine times in ten, but another choice of orbitals often changes a share by 10 to 60% of itself, and typically moves a centre by 0.1 eV, or by 0.3 for an early metal's d and 0.7 for a metal's p."}, "notes": ["Our DFT code projects the states on free atoms' orbitals, made orthogonal by Löwdin's method, and our own script averages over energy, so counts and shares are approximate.", "A shell's centre is the mean energy of the middle 80% of its filled states, over all its element's atoms, and its marks are the means around their 10% and 90% points. Its count includes its share of the bonds, so a formally empty shell has one too.", "In our tests against measurement (in arXiv:1505.05245 and arXiv:2007.11150), r²SCAN put the d states of Zn and Cd 1.6 to 3.2 eV too high.", "Energies are from the Fermi level, and states are counted down to −12 eV, or −17 for Zn 3d. A shell may have gaps between its marks, so its centre is a mean and needn't be a level. Weight in a distant band can pull a mark far out, and the centre too.", "Densities of states are of both spins, and are converged to about 5%, except beside narrow peaks and in dips. Those at the Fermi level are averaged over about 0.1 eV, so beside a steep edge they take in its tail.", "The rest of the states lies in shells that aren't named, such as most elements' outer s, or in no orbital, as between the atoms. Most metals' empty p shells aren't projected on, so their neighbours' counts and shares take in part of that weight.", "These states are calculated without spin–orbit coupling, which would split Pt 5d.", "The remaining notes are on the crystal's structure and ground state.", "r²SCAN can give a metal moments that are too large, or that the real one lacks, and can choose the wrong order."], "structure": {"cell": {"a": 3.862, "b": 7.142, "c": 11.575}, "sites": [["Ni", "2a", 0, 0, 0], ["Ni", "4i", 0, 0, 0.3331], ["Ni", "4j", 0.5, 0, 0.1687], ["Pt", "4h", 0, 0.2563, 0.5], ["Pt", "8l", 0, 0.2473, 0.1676], ["Zn", "2d", 0.5, 0, 0.5]], "relaxed_in": "r²SCAN", "starting_structure": "a calculated one from the Alexandria database"}, "values": {"filled_shells": {"Ni 3d": {"electrons_per_atom": 8.7, "centre_eV": -2.05, "lower_mark_eV": -4.4, "upper_mark_eV": -0.6}, "Pt 5d": {"electrons_per_atom": 9.1, "centre_eV": -3.63, "lower_mark_eV": -6.0, "upper_mark_eV": -1.1}, "Zn 3d": {"electrons_per_atom": 10.0, "centre_eV": -7.3, "lower_mark_eV": -7.6, "upper_mark_eV": -5.8}}, "states_at_the_fermi_level_per_eV_per_atom": 0.8, "mean_states_per_eV_per_atom_in_ranges_from_the_fermi_level": {"−1.5 to 0 eV": 1.52, "−0.3 to 0 eV": 0.89, "0 to 0.3 eV": 0.83, "0 to 1.5 eV": 0.55}, "shares_at_the_fermi_level_percent": {"Ni 3d": 58, "Pt 5d": 30, "the rest": 12}, "states_at_the_fermi_level_per_eV_per_atom_of_its_element": {"Ni 3d": 1.11, "Pt 5d": 0.49, "Zn 3d": 0.013}}, "ground_state": {"method": "r²SCAN", "program": "our DFT code", "energy_above_hull_meV_per_atom": 8, "magnetic_order": "ferromagnetic"}, "notes_on_the_results": {"notes": ["Within 1.5 eV of the Fermi level the density of states, per eV and atom and averaged over about 0.1 eV, is highest (2.35) at −1.30 eV. Within 1.5 eV of the Fermi level it is lowest (0.22) at the upper end of that range."]}, "run_times": {"this_property": ["Our DFT code, r²SCAN single point with density of states (12 atoms, 11×11×11 k-mesh, 19×19×19 k-mesh for the density of states, spin-polarised): 5.1 min on 16 vCPUs (Intel Xeon)."]}}